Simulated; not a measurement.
{"formula": "SrCuO2", "space_group": "P4/mmm", "property": "magnetic ground state among collinear orders", "method": {"name": "r²SCAN", "program": "dft", "known_error": "On oxides and halides that come out as metals without a U in our tests, it told rightly whether a magnet has a net moment or is an antiferromagnet in 25 of 44, and gave moments to 32 of 38 that have no magnetic order."}, "notes": ["The moments are spins alone, and a site's is that within a sphere whose radius is about 0.4 of its atom's shortest bond.", "Without a U, r²SCAN can turn an insulating oxide or halide with moments into a metal.", "r²SCAN can give a metal moments that are too large, or that the real one lacks, and can choose the wrong order."], "caution": "Some of these results are doubtful; see the notes after them.", "values": {"magnetic_order": "antiferromagnetic", "kind_of_order_is_decided_in_this_method": true, "net_moment_μB_per_formula_unit": 0.0, "site_moments_μB": {"Cu": [0.46, -0.46]}, "list_of_orders": [{"order": "the ground state's order (spins opposed in half of the Cu–Cu pairs at 3.45 Å and all at 3.91 Å)", "energy_meV_per_magnetic_atom": -34}, {"order": "spins opposed in none of the Cu–Cu pairs at 3.45 Å and all at 3.91 Å", "energy_meV_per_magnetic_atom": -24}, {"order": "spins opposed in all of the Cu–Cu pairs at 3.45 Å and all at 3.91 Å", "energy_meV_per_magnetic_atom": -23}, {"order": "parallel spins (0.1 μB on Cu)", "energy_meV_per_magnetic_atom": 0}]}, "structure": {"cell": {"a": 3.907, "c": 3.448}, "sites": [["Sr", "1a", 0, 0, 0], ["Cu", "1d", 0.5, 0.5, 0.5], ["O", "2e", 0, 0.5, 0.5]], "relaxed_in": "r²SCAN", "starting_structure": "a calculated one from the Open Quantum Materials Database"}, "ground_state": {"method": "r²SCAN", "program": "dft", "energy_above_hull_meV_per_atom": 9}, "notes_on_the_results": {"notes": ["By their coarse meshes of k-points, the list's energies can be several meV off.", "The crystal lies 9 meV per atom above another structure of this formula, one from the Materials Project in space group Cmcm.", "Spins are opposed in half of the Cu–Cu pairs at 3.45 Å and in all at 3.91 Å. The pairs that O bridges at over 140° are Cu–O–Cu at 3.91 Å (180°), all opposed.", "This is the lowest state found from eight collinear starts. The list's distances and energies, per Cu, are from rougher runs with fewer k-points, on the structure relaxed from parallel spins. With the full k-points, and relaxed only where that promised a gain, this state lies 29 meV per Cu below the state without moments. The list leaves out the state without moments, which lies at +1.2."]}}